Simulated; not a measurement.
{"formula": "Na5FeCl8", "space_group": "Cmmm", "property": "orbital make-up of the electronic states", "method": {"name": "r²SCAN+U+rVV10 (U = 2.5 eV on Fe), with Löwdin's projections of the states", "program": "our DFT code", "known_error": "In our tests on eleven compounds of Cr to Ni, VASP's U, which acts on other orbitals than our DFT code's, gave the d states 1 to 9 points more of the valence edge, in one made the lowest empty state another band's, and moved the d states' centre up by up to 0.4 eV and the anion's p down by up to 0.6 in the five where those were compared, while another choice of orbitals often changes a share by 10 to 60% of itself."}, "notes": ["Our DFT code projects the states on free atoms' orbitals, made orthogonal by Löwdin's method, and our own script averages over energy, so counts and shares are approximate.", "A shell's centre is the mean energy of the middle 80% of its filled states, over all its element's atoms, and its marks are the means around their 10% and 90% points. Its count includes its share of the bonds, so a formally empty shell has one too.", "Energies are from the valence-band top, and states are counted down to −12 eV, or −17 for Cl 3p. A shell may have gaps between its marks, so its centre is a mean and needn't be a level. Weight in a distant band can pull a mark far out, and the centre too.", "The U lowers the filled states of the shell that it acts on and raises the empty ones, so these figures depend on its size.", "The shares of the highest filled and the lowest empty state are means over any states that are degenerate with them. Those within 0.3 eV can differ, since a flatter band nearby can outweigh that state.", "The rest of the states lies in shells that aren't named, such as most elements' outer s, or in no orbital, as between the atoms. Most metals' empty p shells aren't projected on, so their neighbours' counts and shares take in part of that weight.", "The remaining notes are on the crystal's structure and ground state.", "In our tests on five chlorides and bromides, the gap in r²SCAN with a U was up to 1.5 eV too narrow.", "r²SCAN+U+rVV10 can choose the wrong magnetic order, or give one to a crystal that really has none."], "structure": {"cell": {"a": 7.765, "b": 10.97, "c": 7.827}, "sites": [["Na", "2a", 0, 0, 0], ["Na", "8m", 0.25, 0.25, 0.2424], ["Fe", "2d", 0, 0, 0.5], ["Cl", "4i", 0, 0.2488, 0], ["Cl", "4j", 0, 0.2223, 0.5], ["Cl", "8o", 0.2197, 0, 0.2845]], "relaxed_in": "r²SCAN+U+rVV10 (U = 2.5 eV on Fe)", "starting_structure": "a calculated one, made by putting other elements into a structure from the Materials Project or the Crystallography Open Database and relaxing it with the learned potential PET-OMat"}, "values": {"filled_shells": {"Fe 3d": {"electrons_per_atom": 5.7, "centre_eV": -5.7, "lower_mark_eV": -6.3, "upper_mark_eV": -1.9}, "Cl 3p": {"electrons_per_atom": 5.7, "centre_eV": -1.19, "lower_mark_eV": -2.6, "upper_mark_eV": -0.3}}, "shares_within_0.3_eV_of_the_valence_band_top_percent": {"Cl 3p": 97, "Fe 3d": 3, "the rest": 1}, "shares_within_0.3_eV_of_the_conduction_band_bottom_percent": {"Fe 3d": 81, "Cl 3p": 17, "the rest": 2}, "shares_of_the_highest_filled_state_percent": {"Cl 3p": 96, "Fe 3d": 4}, "shares_of_the_lowest_empty_state_percent": {"Fe 3d": 93, "Cl 3p": 5, "the rest": 2}}, "ground_state": {"method": "r²SCAN+U+rVV10", "program": "our DFT code", "energy_above_hull_meV_per_atom": 9, "magnetic_order": "antiferromagnetic"}, "run_times": {"this_property": ["Our DFT code, r²SCAN+U+rVV10 single point with density of states (28 atoms, 36 k-points, 324-point k-mesh for the density of states, spin-polarised): 2.0 min on 16 vCPUs (Intel Xeon)."]}}